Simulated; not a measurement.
{"formula": "ThOSe", "space_group": "P4/nmm", "property": "point defect", "of": {"defect": "Y on Th's site"}, "method": {"name": "r²SCAN supercell at one k-point, searched from several starting structures in PBEsol, corrected for its size, and set against HSE06's band edges", "program": "VASP 6.6.1, with our DFT code for the band edges and the permittivity, and pydefect 0.10.1 for the correction", "known_error": "Twenty-four acceptors' levels were 0.26 eV from measured ones on average, and mostly too deep; formation energies were 0.5 eV off for Schottky and Frenkel pairs, nearly all in halides, and a like calculation of neutral oxygen vacancies was 0.8 eV off."}, "notes": ["Charges from +1 to −1 were calculated, in a supercell of 48 atoms whose images lie 10.7 Å apart. There, at one mean-value k-point, away from Γ, VASP relaxed eight defect structures with PBEsol, and then, with r²SCAN, the best at each charge that the defect held. A relaxation stops, often at its first step in the second functional, once it is predicted to gain under 4 meV more in the first or 8 meV in the second, and that gain is counted. One that runs out of steps may have up to 50 meV left. The size correction (after Kumagai and Oba) uses a static permittivity of 22 to 26 by axis.", "Only the nearest neighbours are listed, so longer bonds may be left out.", "The remaining notes are on the crystal's structure and ground state.", "The gap in r²SCAN is typically 20 to 30% too narrow, by our tests.", "With spin–orbit coupling a gap in r²SCAN is usually too narrow, so it needn't be nearer the real one than the gap without."], "caution": "Some of these results are doubtful; see the notes after them.", "structure": {"origin_choice": 2, "cell": {"a": 4.038, "c": 7.071}, "sites": [["Th", "2c", 0.25, 0.25, 0.1876], ["O", "2a", 0.75, 0.25, 0], ["Se", "2c", 0.25, 0.25, 0.6384]], "relaxed_in": "r²SCAN", "starting_structure": "a measured one from the Crystallography Open Database"}, "values": {"host_band_gap_eV": 1.61, "stable_charges": [0, -1], "transition_levels": [{"charges": "0/-1", "above_valence_band_eV": 0.01, "below_conduction_band_eV": 1.6, "kind": "shallow acceptor"}], "formation_energy_with_fermi_level_at_valence_band_top_eV": {"0": 0.73, "-1": 0.74}, "formation_energy_with_fermi_level_in_mid_gap_eV": -0.06, "growth_for_these_energies": {"favours_the_defect": "most", "chemical_potentials_from_elements_at_0_K_eV": {"Y": -5.5, "Th": -6.62}, "in_equilibrium_with": ["elemental Se", "solid Y₂O₂Se from the Materials Project"]}}, "ground_state": {"method": "r²SCAN", "program": "our DFT code", "energy_above_hull_meV_per_atom": 0, "magnetic_order": "none"}, "notes_on_the_results": {"notes": ["Aligned by the mean electrostatic potential, HSE06's valence-band top lies 0.28 eV below r²SCAN's, and its conduction-band bottom 0.09 eV above r²SCAN's, whose gap is 1.24 eV with the supercell's settings. These values leave out spin–orbit coupling, which narrows the ground state's gap by 0.20 eV. Unless it is said below, a deep level stays put while those edges move, so its depth changes by that edge's shift.", "The level (0/−1) is shallow: no deeper state of its hole was found by a search that began in PBEsol, and a hydrogen-like model with a calculated band mass of 0.5 free-electron masses binds it by roughly 0.011 eV.", "At a charge of −1, it has 4 O at 2.41 Å and 5 Se at 3.10 to 3.23 Å, where Th had 4 O at 2.42 Å and 5 Se at 3.11 to 3.19 Å.", "Much of the conduction-band bottom lies on Th, whose 5f levels r²SCAN misplaces, so the defect's levels are less sure than usual.", "O₂ is taken as no richer than at 1000 K and 1 bar, and all else is at 0 K. With the Fermi level less than 0.87 eV below the conduction-band bottom its energy is below zero, so it would form until it had pushed the Fermi level back."]}, "run_times": {"this_property": ["Our DFT code, r²SCAN single point (6 atoms, 72 k-points): 6 s on 4 vCPUs (AMD EPYC).", "Our DFT code, HSE06 single point (6 atoms, 128 k-points): 35 s on 16 vCPUs (AMD EPYC).", "Our DFT code, r²SCAN single point with band energies (6 atoms, 144 k-points, bands at 4 k-points): 7 s on 4 vCPUs (AMD EPYC).", "Our DFT code, r²SCAN DFPT Γ-point phonons, permittivity and Born charges with their ground state (6 atoms, 192 k-points, further k-points of its own for the field's response): 34 s on 16 vCPUs (AMD EPYC).", "pydefect, finite-size charge corrections, 9 runs: 2 to 3 s each on 4 vCPUs (AMD EPYC), summing to 19 s.", "Its runs, timed or not, include those on the perfect crystal, and any on an element, but not those behind its hull of competing phases."]}}